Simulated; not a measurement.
{"formula": "Ca3AsCl3", "space_group": "Pm-3m", "property": "point defect", "of": {"defect": "interstitial H"}, "method": {"name": "DD-RSH-CAM supercell at one k-point, with the atoms held where r²SCAN+rVV10 left them after a search in PBEsol, and corrected for its size", "program": "VASP 6.6.1, with our DFT code for the band gap and the permittivities, and pydefect 0.10.1 for the correction", "known_error": "Hydrogen's levels were 0.13 eV from measured ones on average in eight semiconductors."}, "notes": ["VASP then ran DD-RSH-CAM on four of the defect's structures and on the perfect cell, with the atoms held. Those are the states that were stable in r²SCAN or might become so, and the hybrid hasn't tested any other charge. The valence-band top is the perfect cell's highest level, moved by r²SCAN's step from its k-point to the true top, and the gap of 3.7 eV is DD-RSH-CAM's by our DFT code. DD-RSH-CAM's share of exact exchange falls from 100% at short range to 24% at long range, which is the inverse of the crystal's electronic permittivity, and is half way between at 0.4 Å.", "Only a few of its possible places were calculated, so a lower one may have been missed. Only the nearest neighbours are listed, so longer bonds may be left out.", "The remaining notes are on the crystal's structure and ground state.", "The gap in r²SCAN+rVV10 is typically 20 to 30% too narrow, by our tests."], "values": {"host_band_gap_eV": 3.67, "stable_charges": [1, -1], "transition_levels": [{"charges": "+1/-1", "above_valence_band_eV": 1.95, "below_conduction_band_eV": 1.72}]}, "structure": {"cell": {"a": 5.716}, "sites": [["Ca", "3c", 0, 0.5, 0.5], ["As", "1b", 0.5, 0.5, 0.5], ["Cl", "3d", 0.5, 0, 0]], "relaxed_in": "r²SCAN+rVV10", "starting_structure": "a calculated one from the Materials Project"}, "ground_state": {"method": "r²SCAN+rVV10", "program": "our DFT code", "energy_above_hull_meV_per_atom": 0, "magnetic_order": "none"}, "notes_on_the_results": {"notes": ["Charges from +1 to −1 were calculated, in a supercell of 56 atoms whose images lie 11.4 Å apart. There, at one k-point, VASP relaxed twelve defect structures with PBEsol, and then, with r²SCAN+rVV10, the best at each charge that the defect held. A relaxation stops, often at its first step in the second functional, once it is predicted to gain under 4 meV more in the first or 8 meV in the second, and that gain is counted. One that runs out of steps may have up to 50 meV left. The size correction (after Kumagai and Oba) uses a static permittivity of 9.4.", "As the Fermi level rises through the gap, the defect's charge goes from +1 to −1. (+1/−1) lies 1.95 eV above the valence-band top and 1.72 eV below the conduction-band bottom. It takes more than one electron at once (negative U), and there the charge 0 lies 0.35 eV higher.", "Counting from the valence-band top, the study from r²SCAN+rVV10's energies, in HSE06's gap of 2.7 eV, has (+1/−1) at 1.32 eV. That puts (+1/−1) 1.40 eV below HSE06's conduction-band bottom.", "At a charge of +1, it has 1 As at 1.54 Å. At a charge of −1, it has 3 Ca at 2.25 to 2.28 Å."]}, "run_times": {"this_property": ["Our DFT code, r²SCAN DFPT permittivity and Born charges with their ground state (7 atoms, 5×5×5 k-mesh, 6×6×6 k-mesh for the field's response in a reduced basis): 2.2 min on 4 vCPUs (Intel Xeon).", "Our DFT code, RPA@r²SCAN dielectric matrix at one q-point with its ground state (7 atoms, 4 k-points, 779 empty bands, 150 eV screening cutoff): 16 s on 16 vCPUs (AMD EPYC).", "Our DFT code, DD-RSH-CAM single point (7 atoms, 54 k-points): 12 s on 16 vCPUs (AMD EPYC).", "Our DFT code, r²SCAN single point, 2 runs (7 atoms): 3 s (54 k-points) and 5 s (256 k-points) on 4 vCPUs (Intel Xeon).", "Our DFT code, r²SCAN single point with band energies, 3 runs (7 atoms): from 3 s (54 k-points, bands at 3 k-points) to 6 s (54 k-points, bands at 36 k-points) on 4 vCPUs (Intel Xeon), summing to 13 s.", "Our DFT code, HSE06 single point (7 atoms, 54 k-points): 40 s on 16 vCPUs (Intel Xeon).", "Our DFT code, r²SCAN DFPT Γ-point phonons, permittivity and Born charges with their ground state (7 atoms, 5×5×5 k-mesh, 6×6×6 k-mesh for the field's response in a reduced basis): 52 s on 16 vCPUs (Intel Xeon).", "pydefect, finite-size charge corrections, 19 runs: 2 to 3 s each on 4 vCPUs (AMD EPYC), summing to 42 s.", "Its runs, timed or not, include those on the perfect crystal, and the semilocal search for the defect's structures."]}}